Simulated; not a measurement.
{"formula": "Y2NiSn2", "space_group": "C2/m", "property": "Mössbauer parameters", "of": {"nucleus": "119Sn"}, "method": {"name": "r²SCAN", "program": "dft", "known_error": "In our tests its isomer shifts missed 27 measured ones by 0.12 mm/s on average, and its splittings were typically a quarter off, and too large for tin(II)."}, "notes": ["The parameters are for atoms at rest. Velocities are for the γ ray of 23.87 keV. The splitting has the sign of eQVzz, for the excited level's tabulated quadrupole moment Q of −132 mb (Stone, IAEA, INDC(NDS)-0833, 2021). A site's number counts its element's sites in the structure's order.", "The hyperfine field rests on the calculated magnetic order, leaves out its orbital and dipolar parts, and isn't given as a value. At Sb in Pd₂MnSb it was 15% too large (Phys. Rev. C 13, OSTI 7362589).", "The isomer shift is against CaSnO₃ or SnO₂, from the density at the nucleus by a straight line that is fitted to the measured shifts of 27 sites. How well it ranks similar crystals hasn't been tested.", "Spin–orbit coupling is left out, which can move the gradients at and beside Sn. In our tests it moved some heavy elements' by next to nothing, and Bi's in Bi₂Se₃ by over half.", "The gradients are those of the magnetic state, whose order, uneven filling of the orbitals or slight distortion can give a site a gradient or an asymmetry that the structure's symmetry forbids."], "caution": "The crystal's structure or ground state is in some doubt; see the notes after the results.", "values": {"sites": {"Sn1": {"isomer_shift_mm_per_s": 1.74, "quadrupole_splitting_mm_per_s": -1.49, "Vzz_1e21_V_per_m2": 17.8, "asymmetry": 0.24, "Vzz_axis": "along a", "contact_hyperfine_field_T": null}, "Sn2": {"isomer_shift_mm_per_s": 1.78, "quadrupole_splitting_mm_per_s": -1.31, "Vzz_1e21_V_per_m2": 15.8, "asymmetry": 0.12, "Vzz_axis": "along c", "contact_hyperfine_field_T": null}}, "mean_isomer_shift_mm_per_s": 1.76}, "structure": {"cell": {"a": 10.884, "b": 4.447, "c": 10.801, "beta": 117.31}, "sites": [["Y", "4i", 0.0021, 0, 0.3324], ["Y", "4i", 0.1855, 0, 0.1116], ["Ni", "4i", 0.2782, 0, 0.6588], ["Sn", "4i", 0.3396, 0, 0.4397], ["Sn", "4i", 0.4804, 0, 0.1258]], "relaxed_in": "r²SCAN", "starting_structure": "a calculated one from the Alexandria database"}, "ground_state": {"method": "r²SCAN", "program": "dft", "energy_above_hull_meV_per_atom": 19, "magnetic_order": "ferromagnetic", "kind_of_order_is_decided_in_this_method": false}, "notes_on_the_results": {"notes": ["At Sn1 the calculation gives a contact hyperfine field of −0.1 T, counted as positive along the crystal's net spin moment.", "At Sn2 the calculation gives a contact hyperfine field of −4.2 T, counted as positive along the crystal's net spin moment.", "By Löwdin's projections, Sn1's valence shell holds 1.38 s and 3.13 p electrons, of which the p orbital along the axis of Vzz holds 0.90 electrons, and the two across it 1.11 each on average; Sn2's valence shell holds 1.33 s and 3.22 p electrons, of which the p orbital along the axis of Vzz holds 0.91 electrons, and the two across it 1.15 each on average. These counts move charge from anions to cations, so they compare only between sites with like neighbours, and to about 0.03 electron. In our tests such counts followed large changes of a gradient, but not always those of about 10%. In a few test crystals an s electron was worth about +3.6 mm/s of shift, and a p electron −0.4.", "The remaining notes are on the crystal's structure and ground state.", "The magnetic order is undecided, since the lowest states are too close to rank with confidence. DFT often gives a metal weak moments that the real one lacks, so this one's may not be real."]}, "run_times": {"this_property": ["r²SCAN single point with electric field gradients, 2 runs (10 atoms, spin-polarised): 2.0 min (960 k-points) and 4.1 min (1,920 k-points) on 16 vCPUs (AMD EPYC).", "r²SCAN single point (10 atoms, 512 k-points, spin-polarised): 95 s on 16 vCPUs (AMD EPYC).", "Together these used 2.0 vCPU-hours."]}}